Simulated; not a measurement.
{"formula": "Rb3La2DySe6", "space_group": "C2/m", "property": "effective masses", "method": {"name": "r²SCAN+rVV10 without spin–orbit coupling or phonons, as the bare bands' conductivity masses, averaged over each edge's carriers at 300 K", "program": "Our DFT code and BoltzTraP2 26.3.1", "known_error": "We have no test with 4f electrons in the core, and in our tests against HSE06 with spin–orbit coupling, r²SCAN's mean masses were 8% off for the electrons of 12 semiconductors and 13% off for the holes of nine, which were mostly too light."}, "notes": ["A carrier's mass is the harmonic mean over directions.", "The distance to the next band is the least at one k-point, among the states within 0.1 eV of the edge.", "Real 4f levels, which are left out, can lie within the gap, and then take the place of a band edge.", "Coordinates of k are in the reciprocal axes of the conventional cell.", "The remaining notes are on the crystal's structure and ground state.", "Dy is calculated as trivalent, with its 4f electrons held in the core, so their moment and levels are left out. Its PAW file is pslibrary's, regenerated with an added f projector that was set by agreement with VASP.", "The gap in r²SCAN+rVV10 is usually too narrow, but the 4f levels that are left out, above all Pr's and Tb's, can really lie inside a wide gap, and make the real one narrower still."], "values": {"electron_mass_mₑ": 0.61, "electron_masses_by_direction_mₑ": {"along b": 0.57, "at 6° from a": 0.59, "at 6° from the normal to the ab plane": 0.69}, "electron_density_of_states_mass_mₑ": 1.4, "effective_density_of_conduction_states_at_300_K_per_cm3": 4.2e+19, "conduction_bottom_at": "zone-boundary point k = (0, 1, 0)", "distance_to_the_next_conduction_band_eV": 0.25, "hole_mass_mₑ": 1.0, "hole_masses_by_direction_mₑ": {"along a": 0.74, "along b": 0.74, "normal to the ab plane": 3.6}, "hole_density_of_states_mass_mₑ": 1.8, "effective_density_of_valence_states_at_300_K_per_cm3": 6.1e+19, "valence_top_at": "Γ", "distance_to_the_next_valence_band_eV": 0.0}, "structure": {"cell": {"a": 7.546, "b": 13.07, "c": 8.28, "beta": 107.71}, "sites": [["Rb", "2a", 0, 0, 0], ["Rb", "4g", 0, 0.3312, 0], ["La", "4h", 0, 0.1664, 0.5], ["Dy", "2d", 0, 0.5, 0.5], ["Se", "4i", 0.2467, 0, 0.7026], ["Se", "8j", 0.2278, 0.3395, 0.7019]], "relaxed_in": "r²SCAN+rVV10", "starting_structure": "a calculated one from the Alexandria database"}, "ground_state": {"method": "r²SCAN+rVV10", "program": "our DFT code", "energy_above_hull_meV_per_atom": 6, "magnetic_order_without_4f_moments": "none"}, "notes_on_the_results": {"notes": ["Two bands meet at the valence top, to within 5 meV."]}, "run_times": {"this_property": ["Our DFT code, r²SCAN+rVV10 single point with band energies, 6 runs (12 atoms, 3×3×3 k-mesh): from 10 s (bands at 55 k-points) to 37 s (bands at 293 k-points) on 16 vCPUs (Intel Xeon), summing to 2.5 min.", "BoltzTraP2, band interpolation and Boltzmann transport (12 atoms, 9 bands, 718 irreducible k-points): 44 s on 4 vCPUs (AMD EPYC).", "Together these used 43 vCPU-minutes."]}}